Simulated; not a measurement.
{"film": "amorphous SiO₂", "guest": "Na", "charge": "+1", "method": "Plane-wave PAW DFT in our DFT code, at Γ, in fixed periodic cells with one added atom of the guest. Many starts were proposed by a learned potential, and r²SCAN found every structure here, with a cutoff of 330 eV, coarse grids and a held total spin. Energies are single points at those structures, with a free spin and the program's search for lower electronic states, in r²SCAN, r²SCAN+rVV10 and PBEsol at 570 eV, and in HSE06 and DD-PBE0 at 510 eV. (The cutoffs are smooth, and the program's warnings quote their upper ends, 10% higher.) Another method may prefer another site, spin or path than r²SCAN's. DD-PBE0 is PBE0 with 1/ε∞ of exact exchange, here 0.47. A full shell with a wide gap was tested for a magnetic state only in r²SCAN. There is no spin–orbit coupling, and no thermal or zero-point term. A cell's highest filled and lowest empty Kohn–Sham levels are given where they lie at the guest, shifted for its images, which can put them outside the gap.", "cells": "The film is modelled by 6 periodic cells, with no surface, which were chosen from 12 for a low energy, a wide gap and few dangling bonds. First the learned potential PET-MAD-S 1.6 quenched them from the melt at a median rate of about 80 K/ps, with springs to keep hot anions from pairing. r²SCAN, in an earlier build of our DFT code, then aged each by keeping whichever of over 100 local disturbances lowered it, and r²SCAN+rVV10 relaxed it to zero stress. This record uses 4 of them.", "check_against_measurements": "This missed its check. In SiO₂, r²SCAN's barriers of Na⁺ and Cu⁺ are 32% and 19% under those from transit times in thermal oxide: 0.66 eV (Stagg, Appl. Phys. Lett., 1977) and 0.93 ± 0.2 eV (Shacham-Diamand et al., J. Electrochem. Soc., 1993, where the charge is our assumption). Ag⁺'s and Cs⁺'s are 56% and 35% under measurements that may include an ion's injection or its release from a trap.", "known_errors": "Cells' barriers scatter by a median 21% of their mean. A missed chain leaves a barrier too high, and a missed site too low. Searched twice as hard from another seed, 11 barriers under 2.8 eV moved by a mean of 7% (37% at worst). Higher ones are usually too high: 11 moved by a mean of 12% (39% at worst), mostly downwards. The RPA, at r²SCAN's structures, differed from 113 full shells' barriers by a mean of 4%, and VASP's r²SCAN from 14 barriers by 1%. In cells four times as large, 9 barriers at charge +1 moved by a mean of 1.4%, and 3 other saddles weren't found again. Real films have rarer and deeper traps, and other defects, than a few small cells do.", "film_alone": {"atoms_in_a_cell": {"O": 72, "Si": 36}, "density_g_per_cm3": 2.24, "r²SCAN_permittivity_at_Γ_as_a_median_of_three_cells": {"static": 3.82, "optical": 2.14}, "gap_at_Γ_eV": {"r²SCAN": 6.39, "r²SCAN+rVV10": 6.27, "PBEsol": 5.66, "HSE06": 7.5, "DD-PBE0": 10.58}}, "definitions": "A cell's barrier is the highest top on the lowest chain of hops found that takes the guest from its lowest site to a site at least 10 Å away, and counts from the lowest site. The search, in r²SCAN, pulled the guest from the low sites in many directions, ran elastic bands between some of them, converged the saddles that mattered, and relaxed to both sides of each. The other methods were run only at the first site and r²SCAN's one or two highest tops, so they can miss their own highest. It's that atom's own barrier, with no field and no other defect. The charge is the whole cell's, and the barrier has no correction for its images. The film's strain energy is that of its atoms as they stand, with the guest taken away, over the untouched film. Its lasting change compares the last site with the first, each emptied and relaxed. Two of the film's atoms count as bonded up to 0.33 Å over their covalent radii's sum, unless both are Si, Ge, B or P and they share two or more N, O or C neighbours. A bond is listed as broken or made only if their distance also changes by over 0.5 Å, and a metal's contacts with metals, Si or Ge aren't listed.", "this_charge's_mean_energy_over_the_stablest_at_mid-gap_eV": {"r²SCAN": 0.0, "HSE06": 0.0}, "mean_barrier_eV": {"r²SCAN": 0.45, "r²SCAN+rVV10": 0.46, "PBEsol": 0.42, "HSE06": 0.43, "DD-PBE0": 0.45}, "methods_spread_percent_of_r²SCAN's": 9, "methods_agree_on_the_cells'_order": true, "rates": {"about": "log₁₀ of the rate a second of such a move, from each method's mean barrier, with an assumed prefactor of 10¹³ a second, no field, and the film and the charge unchanged. An error of 0.2 eV is 1.5 powers of ten at 400 °C.", "100 °C": {"r²SCAN": 6.9, "r²SCAN+rVV10": 6.8, "PBEsol": 7.3, "HSE06": 7.2, "DD-PBE0": 6.9, "r²SCAN's_slowest_and_fastest_cells": [6.0, 8.5]}, "400 °C": {"r²SCAN": 9.6, "r²SCAN+rVV10": 9.6, "PBEsol": 9.9, "HSE06": 9.8, "DD-PBE0": 9.6, "r²SCAN's_slowest_and_fastest_cells": [9.1, 10.5]}}, "by_cell": {"cell 1": {"search": "124 pulls and 9 bands met 26 sites and 15 converged saddles, in 3,919 force calls, until nothing was left to try.", "barrier_eV": {"r²SCAN": 0.34, "r²SCAN+rVV10": 0.36, "PBEsol": 0.32, "HSE06": 0.33, "DD-PBE0": 0.34, "RPA on r²SCAN's orbitals, at Γ only, with a screening cutoff of 400 eV": 0.34}, "r²SCAN": {"lowest_site": {"film's_bonds_changed": "none", "neighbours_Å": "O 2.41, O 2.47, O 2.48, O 2.48, O 2.59", "guest's_Bader_charge_e": 0.92, "cell's_moment_μB": 0, "film's_strain_energy_eV": 0.38, "atoms_within_3.6_Å_of_the_guest_xyz": "O -1.59 -1.65 -0.77; O 2.47 -0.17 -0.01; O 1.16 -0.28 2.17; O 0.43 1.68 -1.78; O -1.39 -0.30 2.17; Si 2.66 -0.47 1.58; Si -0.12 -0.23 3.19; O -3.25 -0.08 0.30; Si -2.97 -0.81 -1.11; O -2.45 0.20 -2.25; Si -0.14 3.11 -1.25; O 0.59 3.37 0.16; Si 1.11 0.99 -3.12; Si -0.99 -3.06 -1.29; O 0.25 -3.50 -0.35; O 2.42 0.22 -2.56; Si -3.01 -0.23 1.90"}, "highest_top": {"distance_from_the_lowest_site_Å": 7.6, "film's_bonds_changed_since_then": "none", "neighbours_Å": "O 2.47, O 2.49, O 2.84", "guest's_Bader_charge_e": 0.95, "cell's_moment_μB": 0, "film's_strain_energy_eV": 0.34, "atoms_within_3.6_Å_of_the_guest_xyz": "O 0.57 -0.51 -2.35; O 0.53 1.83 -1.61; O 1.10 2.46 0.88; O -0.80 -2.97 0.85; Si 1.42 2.82 -0.66; Si 0.61 0.99 -3.02; O -2.42 -1.99 -0.92; O 1.31 -2.37 2.06; O -0.21 -3.02 -1.65; Si 0.42 -2.07 -2.79; O 3.04 -0.39 1.69; Si -1.42 -3.22 -0.61"}, "hops": [{"top_eV": 0.33, "neighbours_at_the_top_Å": "O 2.33, O 2.46, O 2.54, O 2.58, O 2.63, O 2.72, Si 2.75", "next_site_eV": 0.13, "neighbours_there_Å": "O 2.38, O 2.39, O 2.54, O 2.67", "guest_moves_Å": 4.5, "film's_largest_move_Å": 0.2, "lesser_sites_passed": 1}, {"top_eV": 0.27, "neighbours_at_the_top_Å": "O 2.41, O 2.58", "next_site_eV": 0.2, "neighbours_there_Å": "O 2.52, O 2.53, O 2.53, O 2.53", "guest_moves_Å": 2.5, "film's_largest_move_Å": 0.1, "lesser_sites_passed": 1}, {"top_eV": 0.27, "neighbours_at_the_top_Å": "O 2.38, O 2.47, O 2.50", "next_site_eV": 0.04, "neighbours_there_Å": "O 2.53, O 2.57, O 2.63, O 2.68", "guest_moves_Å": 3.1, "film's_largest_move_Å": 0.2}, {"top_eV": 0.34, "neighbours_at_the_top_Å": "O 2.47, O 2.49, O 2.84", "next_site_eV": 0.09, "neighbours_there_Å": "O 2.45, O 2.51, O 2.65, O 2.80, O 2.83", "guest_moves_Å": 6.2, "film's_largest_move_Å": 0.2, "lesser_sites_passed": 1}], "film's_bonds_changed_at_the_end": "none", "lasting_change_in_the_film_eV": 0.0}}, "cell 2": {"search": "116 pulls and 5 bands met 18 sites and 6 converged saddles, in 2,536 force calls, until nothing was left to try.", "barrier_eV": {"r²SCAN": 0.52, "r²SCAN+rVV10": 0.53, "PBEsol": 0.48, "HSE06": 0.51, "DD-PBE0": 0.55}, "r²SCAN": {"lowest_site": {"film's_bonds_changed": "none", "neighbours_Å": "O 2.42, O 2.44, O 2.52, O 2.53, O 2.68, O 2.75", "guest's_Bader_charge_e": 0.91, "cell's_moment_μB": 0, "film's_strain_energy_eV": 0.36, "atoms_within_3.6_Å_of_the_guest_xyz": "O 0.72 1.05 -2.06; O 0.43 1.87 1.52; O -2.07 -1.28 0.69; O 0.45 -2.31 -0.93; O 2.60 0.02 -0.63; O -1.03 -0.83 -2.42; O -0.14 -2.16 2.27; Si -1.60 -1.49 2.25; Si 2.35 1.10 -1.81; Si -0.80 -2.37 -1.99; Si -0.14 0.28 -3.22; O 1.65 -0.03 2.93; O -1.59 -0.04 3.01; Si 1.59 1.55 2.64"}, "highest_top": {"distance_from_the_lowest_site_Å": 3.4, "film's_bonds_changed_since_then": "none", "neighbours_Å": "O 2.21, O 2.32, O 2.41, O 2.47", "guest's_Bader_charge_e": 0.91, "cell's_moment_μB": 0, "film's_strain_energy_eV": 0.51, "atoms_within_3.6_Å_of_the_guest_xyz": "O 1.48 -1.64 -0.14; O -1.61 1.67 -0.11; O -0.42 -1.44 -1.88; O -0.61 0.92 2.21; Si -0.98 2.24 1.29; Si 0.64 -2.49 -1.28; O 0.45 2.85 0.79; O -2.43 0.06 -2.03; Si -2.64 1.53 -1.40; O 2.78 1.98 -0.39; Si 3.09 -1.59 0.19; Si -1.79 -1.22 -2.77"}, "hops": [{"top_eV": 0.52, "neighbours_at_the_top_Å": "O 2.21, O 2.32, O 2.41, O 2.47", "next_site_eV": 0.07, "neighbours_there_Å": "O 2.51, O 2.52, O 2.65, O 2.83, O 2.83, O 2.84, O 2.86", "guest_moves_Å": 5.1, "film's_largest_move_Å": 0.3, "lesser_sites_passed": 1}, {"top_eV": 0.47, "neighbours_at_the_top_Å": "O 2.17, O 2.24, O 2.34, O 2.35, O 2.36", "next_site_eV": 0.22, "neighbours_there_Å": "O 2.33, O 2.45, O 2.62, O 2.80, O 2.89", "guest_moves_Å": 5.4, "film's_largest_move_Å": 0.4}, {"top_eV": 0.46, "neighbours_at_the_top_Å": "O 2.39, O 2.65, O 2.85", "next_site_eV": 0.34, "neighbours_there_Å": "O 2.29, O 2.36, O 2.54, O 2.92", "guest_moves_Å": 3.5, "film's_largest_move_Å": 0.4}], "film's_bonds_changed_at_the_end": "none", "lasting_change_in_the_film_eV": 0.0}}, "cell 3": {"search": "203 pulls and 9 bands met 25 sites and 14 converged saddles, in 4,859 force calls, of which the last 3,704 gained little or nothing.", "barrier_eV": {"r²SCAN": 0.44, "r²SCAN+rVV10": 0.44, "PBEsol": 0.42, "HSE06": 0.45, "DD-PBE0": 0.48}, "r²SCAN": {"lowest_site": {"film's_bonds_changed": "none", "neighbours_Å": "O 2.31, O 2.39, O 2.46, O 2.48", "guest's_Bader_charge_e": 0.92, "cell's_moment_μB": 0, "film's_strain_energy_eV": 0.35, "atoms_within_3.6_Å_of_the_guest_xyz": "O -2.05 -0.95 0.48; O 0.57 2.28 0.40; O -0.84 0.91 -2.12; O 1.70 0.47 1.73; Si 1.85 2.04 1.38; O -1.15 -0.14 2.94; Si -2.39 -0.75 2.10; Si 0.45 1.66 -2.81; O 1.73 0.67 -2.78; Si -3.18 -1.36 -0.68; O -2.91 -0.57 -2.02; O 2.04 -1.99 2.19"}, "highest_top": {"distance_from_the_lowest_site_Å": 6.1, "film's_bonds_changed_since_then": "none", "neighbours_Å": "O 2.39, O 2.43, O 2.52, O 2.62, O 2.77", "guest's_Bader_charge_e": 0.92, "cell's_moment_μB": 0, "film's_strain_energy_eV": 0.43, "atoms_within_3.6_Å_of_the_guest_xyz": "O 2.05 -1.21 0.19; O 1.65 1.02 1.46; O -1.53 0.15 -2.00; O -0.69 2.37 -0.87; O -0.77 1.00 2.47; Si -2.03 1.52 -1.29; O -2.76 1.02 0.08; Si 2.67 -0.28 1.39; Si 0.69 1.76 2.59; Si 2.21 -2.68 -0.58; O 1.40 -2.57 -1.98; Si -2.21 -1.25 -2.54"}, "hops": [{"top_eV": 0.2, "neighbours_at_the_top_Å": "O 2.21, O 2.25, O 2.34", "next_site_eV": 0.13, "neighbours_there_Å": "O 2.35, O 2.43, O 2.44, O 2.48, O 2.83", "guest_moves_Å": 2.2, "film's_largest_move_Å": 0.2}, {"top_eV": 0.19, "neighbours_at_the_top_Å": "O 2.37, O 2.40, O 2.53, O 2.87", "next_site_eV": 0.11, "neighbours_there_Å": "O 2.50, O 2.58, O 2.65, O 2.65, O 2.71", "guest_moves_Å": 1.9, "film's_largest_move_Å": 0.3}, {"top_eV": 0.44, "neighbours_at_the_top_Å": "O 2.39, O 2.43, O 2.52, O 2.62, O 2.77", "next_site_eV": 0.32, "neighbours_there_Å": "O 2.37, O 2.40, O 2.71", "guest_moves_Å": 5.9, "film's_largest_move_Å": 0.2, "lesser_sites_passed": 2}, {"top_eV": 0.41, "neighbours_at_the_top_Å": "O 2.37, O 2.38, O 2.88", "next_site_eV": 0.06, "neighbours_there_Å": "O 2.49, O 2.52, O 2.62, O 2.68", "guest_moves_Å": 2.3, "film's_largest_move_Å": 0.2, "lesser_sites_passed": 1}, {"top_eV": 0.27, "neighbours_at_the_top_Å": "O 2.69, O 2.71, O 2.85, O 2.86", "next_site_eV": 0.16, "neighbours_there_Å": "O 2.40, O 2.42, O 2.48, O 2.88", "guest_moves_Å": 3.9, "film's_largest_move_Å": 0.2}, {"top_eV": 0.39, "top_is": "a site with next to no barrier beside it", "neighbours_at_the_top_Å": "O 2.30, O 2.36, O 2.42, O 2.67", "next_site_eV": 0.39, "neighbours_there_Å": "O 2.30, O 2.36, O 2.42, O 2.67", "guest_moves_Å": 2.3, "film's_largest_move_Å": 0.1}], "film's_bonds_changed_at_the_end": "none", "lasting_change_in_the_film_eV": 0.0}}, "cell 4": {"search": "186 pulls and 10 bands met 25 sites and 11 converged saddles, in 4,235 force calls, of which the last 3,617 gained little or nothing.", "barrier_eV": {"r²SCAN": 0.5, "r²SCAN+rVV10": 0.53, "PBEsol": 0.46, "HSE06": 0.42, "DD-PBE0": 0.44}, "r²SCAN": {"lowest_site": {"film's_bonds_changed": "none", "neighbours_Å": "O 2.51, O 2.62, O 2.72, O 2.81", "guest's_Bader_charge_e": 0.93, "cell's_moment_μB": 0, "film's_strain_energy_eV": 0.32, "atoms_within_3.6_Å_of_the_guest_xyz": "O -0.98 -0.82 2.16; O 2.59 0.21 0.31; O -2.42 -0.87 -0.89; O 0.97 1.62 -2.09; O -1.64 1.23 -2.08; O 1.71 -1.96 1.37; O 0.70 2.71 1.17; O -1.81 2.06 1.64; O 0.09 -3.30 -0.28; Si -0.47 2.31 -2.41; Si 2.94 -0.88 1.50; Si -0.42 2.51 2.31; O 0.16 1.27 3.20; Si -2.80 0.06 -2.18"}, "highest_top": {"distance_from_the_lowest_site_Å": 7.6, "film's_bonds_changed_since_then": "none", "neighbours_Å": "O 2.50, O 2.79", "guest's_Bader_charge_e": 0.96, "cell's_moment_μB": 0, "film's_strain_energy_eV": 0.27, "atoms_within_3.6_Å_of_the_guest_xyz": "O -2.46 0.36 -0.32; O 2.77 0.23 -0.13; O 2.15 -1.51 1.58; O 2.09 1.45 -2.27; O -2.33 2.16 1.47; Si -2.98 1.88 0.03; Si 3.35 -0.47 1.23"}, "hops": [{"top_eV": 0.28, "neighbours_at_the_top_Å": "O 2.37, O 2.59, O 2.71, O 2.76", "next_site_eV": 0.17, "neighbours_there_Å": "O 2.38, O 2.56, O 2.61, O 2.80, O 2.83", "guest_moves_Å": 4.9, "film's_largest_move_Å": 0.2, "lesser_sites_passed": 1}, {"top_eV": 0.5, "neighbours_at_the_top_Å": "O 2.50, O 2.79", "next_site_eV": 0.25, "neighbours_there_Å": "O 2.40, O 2.40, O 2.48, O 2.63", "guest_moves_Å": 5.3, "film's_largest_move_Å": 0.2}, {"top_eV": 0.39, "neighbours_at_the_top_Å": "O 2.20, O 2.21, O 2.59, O 2.76", "next_site_eV": 0.18, "neighbours_there_Å": "O 2.33, O 2.34, O 2.41, O 2.58, O 2.58", "guest_moves_Å": 2.3, "film's_largest_move_Å": 0.1}], "film's_bonds_changed_at_the_end": "none", "lasting_change_in_the_film_eV": 0.0}}}, "run_times": ["further relaxations at one charge, in r²SCAN at the searches' cutoff, in our DFT code, 4 runs (109 atoms): 38 to 47 s each on one H200.", "a stretch of the search for hops, in r²SCAN at the searches' cutoff, in our DFT code (109 atoms): 354 s on one H100.", "single points in r²SCAN, with the search for lower states, in our DFT code, 10 runs (108 to 109 atoms): 60 to 210 s each on 8 vCPUs (AMD EPYC).", "single points in r²SCAN, then r²SCAN+rVV10, then PBEsol, with the search for lower states, in our DFT code, 12 runs (109 atoms): 47 to 58 s each on 8 vCPUs (AMD EPYC).", "single points in HSE06, then DD-PBE0, with the search for lower states, in our DFT code, 12 runs (109 atoms): 14 to 21 s each on one H200.", "relaxations of the film with the guest taken out, in r²SCAN at the searches' cutoff, in our DFT code, 4 runs (108 atoms): 78 to 113 s each on 4 vCPUs (AMD EPYC).", "single point with r²SCAN, then the RPA, in our DFT code, 3 runs (109 atoms): 41 to 50 s each on one H200.", "a stretch of the search for hops, in r²SCAN at the searches' cutoff, in our DFT code, 3 runs (109 atoms): 243 to 470 s each on one H200."]}